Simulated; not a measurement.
{"formula": "GeS2", "space_group": "Fdd2", "property": "point defect", "of": {"defect": "Ga on Ge's site", "site": ["Ge", "8a", 0, 0, 0]}, "method": {"name": "r²SCAN+rVV10 supercell at one k-point, searched from several starting structures in PBEsol, corrected for its size, and set against HSE06's band edges", "program": "VASP 6.6.1, with our DFT code for the band edges and the permittivity, and pydefect 0.10.1 for the correction", "known_error": "Twenty-four acceptors' levels were 0.26 eV from measured ones on average, and mostly too deep, and localised holes were up to 0.8 eV too deep; formation energies were 0.5 eV off for Schottky and Frenkel pairs, nearly all in halides, and a like calculation of neutral oxygen vacancies was 0.8 eV off."}, "notes": ["Charges from +1 to −1 were calculated, in a supercell of 54 atoms whose images lie 11.8 Å apart. There, at one mean-value k-point, away from Γ, VASP relaxed 13 defect structures with PBEsol, and then, with r²SCAN+rVV10, the best at each charge that the defect held. A relaxation stops, often at its first step in the second functional, once it is predicted to gain under 4 meV more in the first or 8 meV in the second, and that gain is counted. One that runs out of steps may have up to 50 meV left. The size correction (after Kumagai and Oba) uses a static permittivity of 5.3 to 8.5 by axis. Of two sites it is on the one that is lowest at a charge of −1, by 0.03 eV in PBEsol. Its other charges were started only there, and on another site its levels may differ.", "The remaining notes are on the crystal's structure and ground state.", "The gap in r²SCAN+rVV10 is typically 20 to 30% too narrow, by our tests."], "caution": "Some of these results are doubtful; see the notes after them.", "values": {"host_band_gap_eV": 3.53, "stable_charges": [0, -1], "further_charges_may_be_stable": true, "transition_levels": [{"charges": "0/-1", "above_valence_band_eV": 1.09, "below_conduction_band_eV": 2.44, "kind": "hole localised at the defect"}], "formation_energy_with_fermi_level_at_valence_band_top_eV": {"0": 1.04, "-1": 2.13}, "formation_energy_with_fermi_level_in_mid_gap_eV": 0.37, "growth_for_these_energies": {"favours_the_defect": "most", "chemical_potentials_from_elements_at_0_K_eV": {"Ga": -2.04, "Ge": -1.18}, "in_equilibrium_with": ["elemental S", "solid Ga₂S₃ from the Materials Project"]}, "unpaired_electrons": {"0": 1, "-1": 0}, "capture_of_a_carrier": {"charge_before": 0, "captures": "electron", "zero_phonon_line_eV": 2.44, "relaxation_energy_eV": 0.86, "mean_phonon_energy_meV": 27, "huang_rhys_factor": 31.4, "classical_barrier_to_nonradiative_capture_eV": 0.73, "emission_peak_if_radiative_eV": 1.58, "emission_width_at_300_K_eV": 0.52}}, "structure": {"cell": {"a": 11.762, "b": 22.524, "c": 6.885}, "sites": [["Ge", "8a", 0, 0, 0], ["Ge", "16b", 0.1243, 0.1124, 0.2664], ["S", "16b", 0.0497, 0.4258, 0.3032], ["S", "16b", 0.0595, 0.3716, 0.8175], ["S", "16b", 0.0908, 0.2712, 0.4115]], "relaxed_in": "r²SCAN+rVV10", "starting_structure": "a calculated one from the Materials Project"}, "ground_state": {"method": "r²SCAN+rVV10", "program": "our DFT code", "energy_above_hull_meV_per_atom": 6, "magnetic_order": "none"}, "notes_on_the_results": {"notes": ["Aligned by the mean electrostatic potential, HSE06's valence-band top lies 0.46 eV below r²SCAN+rVV10's, and its conduction-band bottom 0.31 eV above r²SCAN+rVV10's, whose gap is 2.75 eV with the supercell's settings. Unless it is said below, a deep level stays put while those edges move, so its depth changes by that edge's shift.", "At the level (0/−1) the hole is localised on a pair of S that were 3.78 Å apart. Its energy is taken from the orbital that it empties, in the distorted cell with that orbital filled, since r²SCAN would spread it out, and moves with the valence-band top from r²SCAN to HSE06. It isn't known whether the defect can turn positive, since no starting structure put a second hole into the first one's distortion.", "At a charge of −1, it has 4 S at 2.28 Å, where Ge had 4 S at 2.23 Å. At a charge of 0 the defect has the localised hole. It is shared by two S, which close from 3.78 to 3.11 Å and hold 49% and 35% of its orbital.", "At a charge of 0 the defect can capture an electron from the conduction-band bottom, which frees 2.44 eV. The atoms then move, by 5.3 amu^½ Å in mass-weighted distance, and give 0.86 eV to phonons, so the emission peaks at 1.58 eV. Of that relaxation, 0.12 eV is the correction for the cell's size, mostly for the ions' polarisation beyond it. The motion and its forces are only those within the cell. By the forces that set off that motion, the phonons' mean energy is 27 meV, and so the Huang–Rhys factor is 31. That makes the band 0.36 eV wide at half its height in the cold, and 0.52 eV at 300 K. The two states' parabolas cross 0.73 eV up, which is the classical barrier to capture without light. Any error in HSE06's gap passes into these energies. Stiff modes rule the phonons' mean energy, so the Huang–Rhys factor is a lower bound. The electron is taken from its band's edge, though by this method it first traps itself in this crystal, by 0.39 eV, which would lower the zero-phonon line by as much. In our tests in GaN, this method's emission peaks were 0.15 to 0.9 eV too low.", "These further numbers aren't settled. A state at a charge of +1 isn't counted, since this method can't put a further, loosely held hole on the same footing as the trapped first one. If it is counted, then by r²SCAN+rVV10's own states, at +1, 0 and −1, without the trapped one, (+1/0) lies 0.34 eV above the valence-band top.", "By this method a hole also traps itself in the perfect crystal, by 0.17 eV, so no more than the rest of its depth binds it to the defect.", "With the Fermi level less than 1.40 eV below the conduction-band bottom its energy is below zero, so it would form until it had pushed the Fermi level back.", "Only the nearest neighbours are listed, so longer bonds may be left out. HSE06 often makes so wide a gap too narrow, by a few tenths of an eV or, in the widest, by over 2 eV, so levels may lie further from one edge or both than is given, and one just inside the true gap may be missed. The edges' error also passes into the formation energies of charged states, and of those with a shallow or localised carrier.", "The remaining notes are on the crystal's structure and ground state.", "The crystal's relaxation began in space group Pc with 36 atoms in the primitive cell, and ended within 0.03 Å of the higher symmetry of space group Fdd2.", "The crystal lies 6 meV per atom above another structure of this formula, a measured one (COD 1528803) in space group I-42d."]}, "run_times": {"this_property": ["Our DFT code, r²SCAN single point, 2 runs (18 atoms): 14 s (20 k-points) and 30 s (96 k-points) on 4 vCPUs (AMD EPYC).", "Our DFT code, r²SCAN single point with band energies, 2 runs (18 atoms, 20 k-points): 13 s (bands at 37 k-points) and 17 s (bands at 55 k-points) on 16 vCPUs (AMD EPYC).", "Our DFT code, r²SCAN single point with band energies (18 atoms, 20 k-points, bands at 20 k-points): 24 s on 4 vCPUs (AMD EPYC).", "Our DFT code, HSE06 single point with band energies (18 atoms, 20 k-points, bands at 6 k-points): 32 min on 16 vCPUs (AMD EPYC).", "Our DFT code, r²SCAN single point with band energies (18 atoms, 63 k-points, bands at 4 k-points): 20 s on 4 vCPUs (AMD EPYC).", "Our DFT code, r²SCAN DFPT Γ-point phonons, permittivity and Born charges with their ground state (18 atoms, 32 k-points, further k-points of its own for the field's response): 71 s on 16 vCPUs (AMD EPYC).", "pydefect, finite-size charge corrections, 21 runs: 2 to 3 s each on 4 vCPUs (Intel Xeon), summing to 43 s.", "Its runs, timed or not, include those on the perfect crystal, and any on an element, but not those behind its hull of competing phases."]}}